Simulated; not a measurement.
{"material": "amorphous BeSrO₂ on 4H-SiC", "family": "amorphous insulators on GaN and silicon carbide", "design": {"channel": "4H-SiC", "host": "Sr", "guest": "Be", "share": 0.5, "nitrogen": 0}, "what": "one periodic stack of amorphous BeSrO₂ and 4H-SiC(0001), with two interfaces", "formula": "Be28Sr28C120H24O68Si120", "method": "Quenched from the melt with the learned potential PET-MAD, and partly relaxed in r²SCAN with the channel's inner planes held. The barriers use this stack's line-up, HSE06 edges for the channel, and dielectric-dependent PBE0 edges for the vibrating glass. The channel is two mirrored halves, whose backs are capped with hydrogen and face each other across a gap.", "check_against_measurements": {"summary": "Barriers for holes were compared with 18 photoemission values from three groups, mostly of simple oxides on GaN. A change of insulator within one group's values was 0.63 eV off, against 1.03 eV for predicting no change, but among the metal oxides alone it was hardly better than predicting no change. Barriers for electrons failed the same check (1.6 eV off, no better than no change), and oxynitrides, the interface's own dipole and the other properties are unchecked.", "properties": {"barrier for holes": {"bar": "missed, with an error in a change of 0.63 eV, where 0.5 was allowed and predicting no change gives 1.03", "least_change_taken_as_resolved": "0.65 eV"}}, "failed": {"barrier for electrons": "an error in a change of 1.63 eV, against a bar of 0.50 and 1.60 for predicting no change"}}, "known_limit": "Against 12 measured cases on GaN and SiC, ten of this method's conduction edges were within about 0.8 eV, as often high as low. MgO's was about 3 eV too low, and that of an oxide of Al and Ti 1.5 eV too high. So a change in the barrier for electrons between insulators was no better than predicting none.", "caveats": ["By our own rule, a cell is partly crystallised if its cations' strongest Bragg peak is over half a perfect crystal's. Glassy ones have 0.15 to 0.4 of it, and some lie between.", "The hybrid's gaps of these glasses can miss those of real films by about 2 eV either way. Silica's is 9.9 eV against a measured 8.9 (Afanas'ev and Stesmans, 2000), and MgO's barriers on GaN are 2.3 eV for holes and 0.1 for electrons, against a measured 1.2 and 2.8 (Supardan and colleagues, 2019)."], "quench_ps": 13.8, "partly_crystallised": false, "strongest_bragg_peak_of_the_cations": 0.17, "barriers_ev": {"electrons": -0.0, "holes": 2.506}, "r2scan_gap_at_one_k_point_ev": 2.186, "largest_force_left_ev_angstrom": 0.032, "structure_from_learned_potential": {"lattice_angstrom": [[9.228, 5.328, 0.0], [-9.228, 5.328, 0.0], [0.0, 0.0, 47.264]], "sites_fractional": [["Si", 0.0045, 0.5027, 0.581], ["Si", 0.1637, 0.8307, 0.5784], ["Si", 0.003, 0.0028, 0.5797], ["Si", 0.1644, 0.3316, 0.5813], ["Si", 0.3326, 0.6724, 0.5815], ["Si", 0.3309, 0.1697, 0.5807], ["Si", 0.5008, 0.5014, 0.5802], ["Si", 0.6706, 0.8293, 0.581], ["Si", 0.501, 0.0082, 0.5812], ["Si", 0.6707, 0.3368, 0.5792], ["Si", 0.8355, 0.6679, 0.5792], ["Si", 0.8274, 0.1632, 0.5802], ["C", 0.1681, 0.6665, 0.5657], ["C", 0.3325, 0.0023, 0.5674], ["C", 0.1674, 0.1696, 0.5661], ["C", 0.3321, 0.5022, 0.5685], ["C", 0.5033, 0.8376, 0.569], ["C", 0.5003, 0.3343, 0.5673], ["C", 0.6666, 0.6652, 0.5659], ["C", 0.833, 0.9988, 0.5674], ["C", 0.6657, 0.1682, 0.5658], ["C", 0.8378, 0.5022, 0.5667], ["C", 0.9997, 0.8353, 0.566], ["C", 0.998, 0.3318, 0.568], ["Si", 0.1669, 0.6661, 0.5264], ["Si", 0.3335, 0.0008, 0.5269], ["Si", 0.1669, 0.1673, 0.5265], ["Si", 0.3328, 0.5004, 0.5274], ["Si", 0.5006, 0.8342, 0.5275], ["Si", 0.4998, 0.3334, 0.5269], ["Si", 0.6665, 0.6664, 0.5264], ["Si", 0.833, 0.9996, 0.5269], ["Si", 0.6663, 0.1666, 0.5264], ["Si", 0.8344, 0.5004, 0.5267], ["Si", 0.9997, 0.8337, 0.5263], ["Si", 0.9996, 0.3331, 0.5272], ["C", 0.1667, 0.5, 0.5133], ["C", 0.3333, 0.8333, 0.5133], ["C", 0.1667, 1.0, 0.5133], ["C", 0.3333, 0.3333, 0.5133], ["C", 0.5, 0.6667, 0.5133], ["C", 0.5, 0.1667, 0.5133], ["C", 0.6667, 0.5, 0.5133], ["C", 0.8333, 0.8333, 0.5133], ["C", 0.6667, 1.0, 0.5133], ["C", 0.8333, 0.3333, 0.5133], ["C", 0.0, 0.6667, 0.5133], ["C", 0.0, 0.1667, 0.5133], ["Si", 0.1667, 0.5, 0.4733], ["Si", 0.3333, 0.8333, 0.4733], ["Si", 0.1667, 1.0, 0.4733], ["Si", 0.3333, 0.3333, 0.4733], ["Si", 0.5, 0.6667, 0.4733], ["Si", 0.5, 0.1667, 0.4733], ["Si", 0.6667, 0.5, 0.4733], ["Si", 0.8333, 0.8333, 0.4733], ["Si", 0.6667, 1.0, 0.4733], ["Si", 0.8333, 0.3333, 0.4733], ["Si", 0.0, 0.6667, 0.4733], ["Si", 0.0, 0.1667, 0.4733], ["C", 0.1667, 0.6667, 0.4599], ["C", 0.3333, 0.0, 0.4599], ["C", 0.1667, 0.1667, 0.4599], ["C", 0.3333, 0.5, 0.4599], ["C", 0.5, 0.8333, 0.4599], ["C", 0.5, 0.3333, 0.4599], ["C", 0.6667, 0.6667, 0.4599], ["C", 0.8333, 0.0, 0.4599], ["C", 0.6667, 0.1667, 0.4599], ["C", 0.8333, 0.5, 0.4599], ["C", 0.0, 0.8333, 0.4599], ["C", 0.0, 0.3333, 0.4599], ["Si", 0.1667, 0.6667, 0.42], ["Si", 0.3333, 0.0, 0.42], ["Si", 0.1667, 0.1667, 0.42], ["Si", 0.3333, 0.5, 0.42], ["Si", 0.5, 0.8333, 0.42], ["Si", 0.5, 0.3333, 0.42], ["Si", 0.6667, 0.6667, 0.42], ["Si", 0.8333, 0.0, 0.42], ["Si", 0.6667, 0.1667, 0.42], ["Si", 0.8333, 0.5, 0.42], ["Si", 0.0, 0.8333, 0.42], ["Si", 0.0, 0.3333, 0.42], ["C", 1.0, 0.5, 0.4068], ["C", 0.1667, 0.8333, 0.4068], ["C", 0.0, 0.0, 0.4068], ["C", 0.1667, 0.3333, 0.4068], ["C", 0.3333, 0.6667, 0.4068], ["C", 0.3333, 0.1667, 0.4068], ["C", 0.5, 0.5, 0.4068], ["C", 0.6667, 0.8333, 0.4068], ["C", 0.5, 1.0, 0.4068], ["C", 0.6667, 0.3333, 0.4068], ["C", 0.8333, 0.6667, 0.4068], ["C", 0.8333, 0.1667, 0.4068], ["Si", 1.0, 0.5, 0.3667], ["Si", 0.1667, 0.8333, 0.3667], ["Si", 0.0, 0.0, 0.3667], ["Si", 0.1667, 0.3333, 0.3667], ["Si", 0.3333, 0.6667, 0.3667], ["Si", 0.3333, 0.1667, 0.3667], ["Si", 0.5, 0.5, 0.3667], ["Si", 0.6667, 0.8333, 0.3667], ["Si", 0.5, 1.0, 0.3667], ["Si", 0.6667, 0.3333, 0.3667], ["Si", 0.8333, 0.6667, 0.3667], ["Si", 0.8333, 0.1667, 0.3667], ["C", 0.1667, 0.6667, 0.3534], ["C", 0.3333, 0.0, 0.3534], ["C", 0.1667, 0.1667, 0.3534], ["C", 0.3333, 0.5, 0.3534], ["C", 0.5, 0.8333, 0.3534], ["C", 0.5, 0.3333, 0.3534], ["C", 0.6667, 0.6667, 0.3534], ["C", 0.8333, 0.0, 0.3534], ["C", 0.6667, 0.1667, 0.3534], ["C", 0.8333, 0.5, 0.3534], ["C", 0.0, 0.8333, 0.3534], ["C", 0.0, 0.3333, 0.3534], ["H", 0.1667, 0.6667, 0.3307], ["H", 0.3333, 0.0, 0.3307], ["H", 0.1667, 0.1667, 0.3307], ["H", 0.3333, 0.5, 0.3307], ["H", 0.5, 0.8333, 0.3307], ["H", 0.5, 0.3333, 0.3307], ["H", 0.6667, 0.6667, 0.3307], ["H", 0.8333, 0.0, 0.3307], ["H", 0.6667, 0.1667, 0.3307], ["H", 0.8333, 0.5, 0.3307], ["H", 0.0, 0.8333, 0.3307], ["H", 0.0, 0.3333, 0.3307], ["Si", 0.9988, 0.4987, 0.9995], ["Si", 0.1682, 0.834, 0.9994], ["Si", 0.9929, 0.9921, 0.999], ["Si", 0.1681, 0.3339, 0.0008], ["Si", 0.3329, 0.667, 0.9999], ["Si", 0.3333, 0.1718, 0.9987], ["Si", 0.5005, 0.5021, 0.0013], ["Si", 0.6659, 0.8319, 0.9993], ["Si", 0.5012, 0.0005, 0.0009], ["Si", 0.6699, 0.3325, 0.9995], ["Si", 0.8329, 0.6668, 0.9993], ["Si", 0.8311, 0.1664, 0.0001], ["C", 0.1657, 0.6661, 0.0128], ["C", 0.3336, 0.0028, 0.0122], ["C", 0.1628, 0.1628, 0.0125], ["C", 0.3329, 0.5014, 0.014], ["C", 0.4998, 0.8324, 0.0131], ["C", 0.5021, 0.3336, 0.0129], ["C", 0.6679, 0.6679, 0.0135], ["C", 0.8314, 0.9997, 0.0128], ["C", 0.6666, 0.1667, 0.0141], ["C", 0.8336, 0.5007, 0.0129], ["C", 0.0008, 0.8316, 0.0129], ["C", 0.9994, 0.3323, 0.0129], ["Si", 0.1662, 0.6664, 0.053], ["Si", 0.3332, 0.0009, 0.0529], ["Si", 0.1657, 0.1655, 0.0529], ["Si", 0.3332, 0.5006, 0.0536], ["Si", 0.5002, 0.8329, 0.0532], ["Si", 0.5005, 0.333, 0.053], ["Si", 0.6671, 0.667, 0.0533], ["Si", 0.833, 0.0001, 0.053], ["Si", 0.6667, 0.1668, 0.0536], ["Si", 0.8333, 0.5004, 0.053], ["Si", 0.0003, 0.833, 0.053], ["Si", 0.9998, 0.333, 0.0531], ["C", 0.1667, 0.5, 0.0665], ["C", 0.3333, 0.8333, 0.0665], ["C", 0.1667, 1.0, 0.0665], ["C", 0.3333, 0.3333, 0.0665], ["C", 0.5, 0.6667, 0.0665], ["C", 0.5, 0.1667, 0.0665], ["C", 0.6667, 0.5, 0.0665], ["C", 0.8333, 0.8333, 0.0665], ["C", 0.6667, 1.0, 0.0665], ["C", 0.8333, 0.3333, 0.0665], ["C", 0.0, 0.6667, 0.0665], ["C", 0.0, 0.1667, 0.0665], ["Si", 0.1667, 0.5, 0.1065], ["Si", 0.3333, 0.8333, 0.1065], ["Si", 0.1667, 1.0, 0.1065], ["Si", 0.3333, 0.3333, 0.1065], ["Si", 0.5, 0.6667, 0.1065], ["Si", 0.5, 0.1667, 0.1065], ["Si", 0.6667, 0.5, 0.1065], ["Si", 0.8333, 0.8333, 0.1065], ["Si", 0.6667, 1.0, 0.1065], ["Si", 0.8333, 0.3333, 0.1065], ["Si", 0.0, 0.6667, 0.1065], ["Si", 0.0, 0.1667, 0.1065], ["C", 0.1667, 0.6667, 0.1199], ["C", 0.3333, 0.0, 0.1199], ["C", 0.1667, 0.1667, 0.1199], ["C", 0.3333, 0.5, 0.1199], ["C", 0.5, 0.8333, 0.1199], ["C", 0.5, 0.3333, 0.1199], ["C", 0.6667, 0.6667, 0.1199], ["C", 0.8333, 0.0, 0.1199], ["C", 0.6667, 0.1667, 0.1199], ["C", 0.8333, 0.5, 0.1199], ["C", 0.0, 0.8333, 0.1199], ["C", 0.0, 0.3333, 0.1199], ["Si", 0.1667, 0.6667, 0.1598], ["Si", 0.3333, 0.0, 0.1598], ["Si", 0.1667, 0.1667, 0.1598], ["Si", 0.3333, 0.5, 0.1598], ["Si", 0.5, 0.8333, 0.1598], ["Si", 0.5, 0.3333, 0.1598], ["Si", 0.6667, 0.6667, 0.1598], ["Si", 0.8333, 0.0, 0.1598], ["Si", 0.6667, 0.1667, 0.1598], ["Si", 0.8333, 0.5, 0.1598], ["Si", 0.0, 0.8333, 0.1598], ["Si", 0.0, 0.3333, 0.1598], ["C", 1.0, 0.5, 0.173], ["C", 0.1667, 0.8333, 0.173], ["C", 0.0, 0.0, 0.173], ["C", 0.1667, 0.3333, 0.173], ["C", 0.3333, 0.6667, 0.173], ["C", 0.3333, 0.1667, 0.173], ["C", 0.5, 0.5, 0.173], ["C", 0.6667, 0.8333, 0.173], ["C", 0.5, 1.0, 0.173], ["C", 0.6667, 0.3333, 0.173], ["C", 0.8333, 0.6667, 0.173], ["C", 0.8333, 0.1667, 0.173], ["Si", 1.0, 0.5, 0.2131], ["Si", 0.1667, 0.8333, 0.2131], ["Si", 0.0, 0.0, 0.2131], ["Si", 0.1667, 0.3333, 0.2131], ["Si", 0.3333, 0.6667, 0.2131], ["Si", 0.3333, 0.1667, 0.2131], ["Si", 0.5, 0.5, 0.2131], ["Si", 0.6667, 0.8333, 0.2131], ["Si", 0.5, 1.0, 0.2131], ["Si", 0.6667, 0.3333, 0.2131], ["Si", 0.8333, 0.6667, 0.2131], ["Si", 0.8333, 0.1667, 0.2131], ["C", 0.1667, 0.6667, 0.2264], ["C", 0.3333, 0.0, 0.2264], ["C", 0.1667, 0.1667, 0.2264], ["C", 0.3333, 0.5, 0.2264], ["C", 0.5, 0.8333, 0.2264], ["C", 0.5, 0.3333, 0.2264], ["C", 0.6667, 0.6667, 0.2264], ["C", 0.8333, 0.0, 0.2264], ["C", 0.6667, 0.1667, 0.2264], ["C", 0.8333, 0.5, 0.2264], ["C", 0.0, 0.8333, 0.2264], ["C", 0.0, 0.3333, 0.2264], ["H", 0.1667, 0.6667, 0.2491], ["H", 0.3333, 0.0, 0.2491], ["H", 0.1667, 0.1667, 0.2491], ["H", 0.3333, 0.5, 0.2491], ["H", 0.5, 0.8333, 0.2491], ["H", 0.5, 0.3333, 0.2491], ["H", 0.6667, 0.6667, 0.2491], ["H", 0.8333, 0.0, 0.2491], ["H", 0.6667, 0.1667, 0.2491], ["H", 0.8333, 0.5, 0.2491], ["H", 0.0, 0.8333, 0.2491], ["H", 0.0, 0.3333, 0.2491], ["O", 0.8252, 0.6657, 0.6136], ["Be", 0.0811, 0.7667, 0.84], ["Sr", 0.3936, 0.0761, 0.9268], ["O", 0.6972, 0.2146, 0.6598], ["O", 0.8156, 0.1748, 0.9648], ["Sr", 0.8894, 0.1064, 0.7326], ["Be", 0.2432, 0.2713, 0.7615], ["Sr", 0.2784, 0.9971, 0.7609], ["O", 0.1626, 0.194, 0.8354], ["O", 0.9649, 0.9606, 0.9648], ["Be", 0.3486, 0.3674, 0.9533], ["Be", 0.6911, 0.2093, 0.9007], ["Sr", 0.2737, 0.9775, 0.6479], ["O", 0.6494, 0.8861, 0.7382], ["O", 0.979, 0.3326, 0.7051], ["Be", 0.6305, 0.6346, 0.686], ["Be", 0.678, 0.1909, 0.6271], ["Sr", 0.3856, 0.1051, 0.8491], ["Be", 0.844, 0.3423, 0.9517], ["Sr", 0.1597, 0.4793, 0.9298], ["Be", 0.9073, 0.2601, 0.8958], ["O", 0.5343, 0.7265, 0.6885], ["O", 0.5834, 0.2701, 0.8956], ["O", 0.8702, 0.5073, 0.7087], ["O", 0.122, 0.7073, 0.8685], ["O", 0.0264, 0.5189, 0.6157], ["O", 0.1612, 0.3151, 0.6164], ["O", 0.2602, 0.5033, 0.7003], ["O", 0.3764, 0.2523, 0.75], ["O", 0.36, 0.6673, 0.8762], ["Be", 0.7433, 0.1738, 0.8421], ["Sr", 0.972, 0.8432, 0.7908], ["O", 0.3155, 0.1761, 0.6156], ["O", 0.8576, 0.2873, 0.8213], ["O", 0.5489, 0.7021, 0.7918], ["O", 0.9224, 0.6683, 0.8286], ["Sr", 0.6566, 0.2192, 0.7886], ["Sr", 0.987, 0.0179, 0.8666], ["O", 0.4991, 0.3798, 0.8537], ["Be", 0.8111, 0.816, 0.9515], ["Be", 0.1596, 0.6785, 0.6277], ["O", 0.3369, 0.4105, 0.7845], ["O", 0.5108, 0.0366, 0.6161], ["O", 0.4874, 0.4962, 0.9672], ["Be", 0.6592, 0.083, 0.9504], ["O", 0.5114, 0.0019, 0.9663], ["Sr", 0.6593, 0.5758, 0.8221], ["O", 0.5145, 0.5126, 0.6152], ["O", 0.501, 0.4822, 0.698], ["Sr", 0.8732, 0.5244, 0.6535], ["Be", 0.8737, 0.779, 0.7326], ["Be", 0.4304, 0.5688, 0.7744], ["O", 0.987, 0.4812, 0.9649], ["Be", 0.6356, 0.7544, 0.7603], ["Sr", 0.0276, 0.7692, 0.9191], ["Be", 0.6863, 0.8456, 0.7041], ["Sr", 0.1032, 0.1422, 0.9318], ["O", 0.1604, 0.0065, 0.8994], ["Be", 0.218, 0.1491, 0.8087], ["O", 0.0473, 0.2611, 0.8941], ["Be", 0.1328, 0.3883, 0.7166], ["O", 0.8614, 0.341, 0.9179], ["O", 0.1888, 0.3422, 0.9664], ["Be", 0.2534, 0.7174, 0.8848], ["Sr", 0.5774, 0.8991, 0.6471], ["O", 0.1844, 0.8339, 0.9644], ["Be", 0.4423, 0.3161, 0.7823], ["Sr", 0.5254, 0.3284, 0.6512], ["Sr", 0.3004, 0.3973, 0.8715], ["Sr", 0.8977, 0.4806, 0.8585], ["Be", 0.745, 0.7128, 0.8859], ["O", 0.1743, 0.9084, 0.8242], ["O", 0.5903, 0.0611, 0.8324], ["O", 0.1351, 0.1442, 0.6611], ["Sr", 0.5816, 0.0834, 0.7052], ["O", 0.7556, 0.253, 0.7397], ["Sr", 0.2868, 0.2405, 0.7032], ["O", 0.0372, 0.8406, 0.7387], ["O", 0.7748, 0.9923, 0.6853], ["Sr", 0.9409, 0.224, 0.6571], ["O", 0.6912, 0.3305, 0.9648], ["Be", 0.6729, 0.644, 0.6255], ["O", 0.7228, 0.7948, 0.8615], ["O", 0.7856, 0.2052, 0.8736], ["Sr", 0.5443, 0.8001, 0.9198], ["O", 0.3456, 0.3819, 0.9208], ["O", 0.4074, 0.1253, 0.6859], ["O", 0.4521, 0.633, 0.7433], ["O", 0.6787, 0.8051, 0.616], ["O", 0.1405, 0.2958, 0.7409], ["O", 0.1207, 0.1193, 0.7813], ["O", 0.7693, 0.7321, 0.7593], ["O", 0.334, 0.1978, 0.9641], ["Sr", 0.1374, 0.6859, 0.7107], ["Sr", 0.3255, 0.5168, 0.6492], ["Be", 0.477, 0.7973, 0.7383], ["O", 0.2664, 0.7631, 0.918], ["Be", 0.2723, 0.7707, 0.9506], ["O", 0.8278, 0.6777, 0.9646], ["O", 0.6107, 0.4111, 0.7846], ["O", 0.3796, 0.8618, 0.7358], ["O", 0.7982, 0.1508, 0.6145], ["O", 0.3278, 0.6773, 0.9649], ["Be", 0.865, 0.3687, 0.718], ["Be", 0.4264, 0.5787, 0.7092], ["Be", 0.5988, 0.3988, 0.8774], ["O", 0.374, 0.1751, 0.802], ["Sr", 0.6572, 0.4726, 0.7358], ["O", 0.1526, 0.8091, 0.6122], ["O", 0.3209, 0.6853, 0.6167], ["O", 0.6762, 0.8296, 0.9646], ["O", 0.7784, 0.7582, 0.7055], ["Be", 0.1577, 0.1651, 0.6278], ["O", 0.6262, 0.0635, 0.9188], ["O", 0.02, 0.0192, 0.6141], ["Sr", 0.5312, 0.8148, 0.8373], ["O", 0.1463, 0.7029, 0.6608], ["Sr", 0.903, 0.8797, 0.6565], ["Sr", 0.0768, 0.3059, 0.8013], ["Sr", 0.6458, 0.4829, 0.9336], ["O", 0.6809, 0.3321, 0.6138], ["O", 0.6905, 0.6182, 0.6575], ["O", 0.7313, 0.5573, 0.8842], ["O", 0.7891, 0.7853, 0.9168]]}, "structure_after_r2scan": {"lattice_angstrom": [[9.228, 5.328, 0.0], [-9.228, 5.328, 0.0], [0.0, 0.0, 47.264]], "sites_fractional": [["Si", 0.0039, 0.5016, 0.5805], ["Si", 0.1631, 0.8302, 0.5786], ["Si", 0.0017, 0.0016, 0.5796], ["Si", 0.1631, 0.3297, 0.581], ["Si", 0.3319, 0.6714, 0.5809], ["Si", 0.33, 0.1673, 0.5805], ["Si", 0.4991, 0.4994, 0.5798], ["Si", 0.6698, 0.8283, 0.5806], ["Si", 0.4993, 0.0058, 0.5805], ["Si", 0.6696, 0.3352, 0.5793], ["Si", 0.8346, 0.6667, 0.5789], ["Si", 0.8265, 0.1624, 0.5802], ["C", 0.1673, 0.6663, 0.5656], ["C", 0.3312, 0.0006, 0.5672], ["C", 0.1667, 0.1681, 0.566], ["C", 0.331, 0.5009, 0.5684], ["C", 0.5028, 0.8362, 0.5687], ["C", 0.4995, 0.3327, 0.5673], ["C", 0.6656, 0.6639, 0.5657], ["C", 0.8323, 0.9984, 0.5673], ["C", 0.6651, 0.1673, 0.5657], ["C", 0.8366, 0.5008, 0.5667], ["C", 0.9992, 0.8344, 0.5661], ["C", 0.9971, 0.3307, 0.5679], ["Si", 0.1667, 0.6662, 0.5263], ["Si", 0.3331, 0.0004, 0.5268], ["Si", 0.1668, 0.167, 0.5265], ["Si", 0.3325, 0.5001, 0.5273], ["Si", 0.5006, 0.8339, 0.5274], ["Si", 0.4997, 0.333, 0.5269], ["Si", 0.6664, 0.6662, 0.5263], ["Si", 0.8329, 0.9995, 0.5269], ["Si", 0.6663, 0.1666, 0.5263], ["Si", 0.8342, 0.5, 0.5266], ["Si", 0.9997, 0.8336, 0.5264], ["Si", 0.9994, 0.3327, 0.5272], ["C", 0.1667, 0.5, 0.5133], ["C", 0.3333, 0.8333, 0.5133], ["C", 0.1667, 1.0, 0.5133], ["C", 0.3333, 0.3333, 0.5133], ["C", 0.5, 0.6667, 0.5133], ["C", 0.5, 0.1667, 0.5133], ["C", 0.6667, 0.5, 0.5133], ["C", 0.8333, 0.8333, 0.5133], ["C", 0.6667, 1.0, 0.5133], ["C", 0.8333, 0.3333, 0.5133], ["C", 0.0, 0.6667, 0.5133], ["C", 0.0, 0.1667, 0.5133], ["Si", 0.1667, 0.5, 0.4733], ["Si", 0.3333, 0.8333, 0.4733], ["Si", 0.1667, 1.0, 0.4733], ["Si", 0.3333, 0.3333, 0.4733], ["Si", 0.5, 0.6667, 0.4733], ["Si", 0.5, 0.1667, 0.4733], ["Si", 0.6667, 0.5, 0.4733], ["Si", 0.8333, 0.8333, 0.4733], ["Si", 0.6667, 1.0, 0.4733], ["Si", 0.8333, 0.3333, 0.4733], ["Si", 0.0, 0.6667, 0.4733], ["Si", 0.0, 0.1667, 0.4733], ["C", 0.1667, 0.6667, 0.4599], ["C", 0.3333, 0.0, 0.4599], ["C", 0.1667, 0.1667, 0.4599], ["C", 0.3333, 0.5, 0.4599], ["C", 0.5, 0.8333, 0.4599], ["C", 0.5, 0.3333, 0.4599], ["C", 0.6667, 0.6667, 0.4599], ["C", 0.8333, 0.0, 0.4599], ["C", 0.6667, 0.1667, 0.4599], ["C", 0.8333, 0.5, 0.4599], ["C", 0.0, 0.8333, 0.4599], ["C", 0.0, 0.3333, 0.4599], ["Si", 0.1667, 0.6667, 0.42], ["Si", 0.3333, 0.0, 0.42], ["Si", 0.1667, 0.1667, 0.42], ["Si", 0.3333, 0.5, 0.42], ["Si", 0.5, 0.8333, 0.42], ["Si", 0.5, 0.3333, 0.42], ["Si", 0.6667, 0.6667, 0.42], ["Si", 0.8333, 0.0, 0.42], ["Si", 0.6667, 0.1667, 0.42], ["Si", 0.8333, 0.5, 0.42], ["Si", 0.0, 0.8333, 0.42], ["Si", 0.0, 0.3333, 0.42], ["C", 1.0, 0.5, 0.4068], ["C", 0.1667, 0.8333, 0.4068], ["C", 0.0, 0.0, 0.4068], ["C", 0.1667, 0.3333, 0.4068], ["C", 0.3333, 0.6667, 0.4068], ["C", 0.3333, 0.1667, 0.4068], ["C", 0.5, 0.5, 0.4068], ["C", 0.6667, 0.8333, 0.4068], ["C", 0.5, 1.0, 0.4068], ["C", 0.6667, 0.3333, 0.4068], ["C", 0.8333, 0.6667, 0.4068], ["C", 0.8333, 0.1667, 0.4068], ["Si", 1.0, 0.5, 0.3667], ["Si", 0.1667, 0.8333, 0.3667], ["Si", 0.0, 0.0, 0.3667], ["Si", 0.1667, 0.3333, 0.3667], ["Si", 0.3333, 0.6667, 0.3667], ["Si", 0.3333, 0.1667, 0.3667], ["Si", 0.5, 0.5, 0.3667], ["Si", 0.6667, 0.8333, 0.3667], ["Si", 0.5, 1.0, 0.3667], ["Si", 0.6667, 0.3333, 0.3667], ["Si", 0.8333, 0.6667, 0.3667], ["Si", 0.8333, 0.1667, 0.3667], ["C", 0.1667, 0.6667, 0.3534], ["C", 0.3333, 0.0, 0.3534], ["C", 0.1667, 0.1667, 0.3534], ["C", 0.3333, 0.5, 0.3534], ["C", 0.5, 0.8333, 0.3534], ["C", 0.5, 0.3333, 0.3534], ["C", 0.6667, 0.6667, 0.3534], ["C", 0.8333, 0.0, 0.3534], ["C", 0.6667, 0.1667, 0.3534], ["C", 0.8333, 0.5, 0.3534], ["C", 0.0, 0.8333, 0.3534], ["C", 0.0, 0.3333, 0.3534], ["H", 0.1667, 0.6667, 0.3307], ["H", 0.3333, 0.0, 0.3307], ["H", 0.1667, 0.1667, 0.3307], ["H", 0.3333, 0.5, 0.3307], ["H", 0.5, 0.8333, 0.3307], ["H", 0.5, 0.3333, 0.3307], ["H", 0.6667, 0.6667, 0.3307], ["H", 0.8333, 0.0, 0.3307], ["H", 0.6667, 0.1667, 0.3307], ["H", 0.8333, 0.5, 0.3307], ["H", 0.0, 0.8333, 0.3307], ["H", 0.0, 0.3333, 0.3307], ["Si", 0.9992, 0.4988, 0.9995], ["Si", 0.1691, 0.8341, 0.9996], ["Si", 0.9938, 0.9921, 0.9988], ["Si", 0.1686, 0.3338, 0.0005], ["Si", 0.3336, 0.667, 1.0], ["Si", 0.3337, 0.1718, 0.9989], ["Si", 0.5008, 0.5018, 0.0012], ["Si", 0.6666, 0.8318, 0.9996], ["Si", 0.5018, 1.0, 0.0007], ["Si", 0.6699, 0.3323, 0.9994], ["Si", 0.8333, 0.6665, 0.9994], ["Si", 0.8317, 0.1664, 0.0001], ["C", 0.1662, 0.666, 0.0128], ["C", 0.3346, 0.003, 0.0121], ["C", 0.163, 0.1628, 0.0123], ["C", 0.3333, 0.5013, 0.0139], ["C", 0.5003, 0.8323, 0.0131], ["C", 0.5025, 0.3337, 0.0129], ["C", 0.6681, 0.6674, 0.0136], ["C", 0.8324, 0.9999, 0.0127], ["C", 0.6669, 0.1663, 0.0139], ["C", 0.8339, 0.5005, 0.0128], ["C", 0.0014, 0.8316, 0.0128], ["C", 0.0002, 0.3325, 0.0128], ["Si", 0.1661, 0.6662, 0.053], ["Si", 0.3335, 0.001, 0.0528], ["Si", 0.1655, 0.1652, 0.0528], ["Si", 0.3332, 0.5006, 0.0535], ["Si", 0.5003, 0.8328, 0.0531], ["Si", 0.5008, 0.333, 0.053], ["Si", 0.667, 0.6668, 0.0533], ["Si", 0.8332, 0.0002, 0.0529], ["Si", 0.6666, 0.1667, 0.0534], ["Si", 0.8333, 0.5003, 0.0529], ["Si", 0.0004, 0.8329, 0.0529], ["Si", 0.9999, 0.3329, 0.053], ["C", 0.1667, 0.5, 0.0665], ["C", 0.3333, 0.8333, 0.0665], ["C", 0.1667, 1.0, 0.0665], ["C", 0.3333, 0.3333, 0.0665], ["C", 0.5, 0.6667, 0.0665], ["C", 0.5, 0.1667, 0.0665], ["C", 0.6667, 0.5, 0.0665], ["C", 0.8333, 0.8333, 0.0665], ["C", 0.6667, 1.0, 0.0665], ["C", 0.8333, 0.3333, 0.0665], ["C", 0.0, 0.6667, 0.0665], ["C", 0.0, 0.1667, 0.0665], ["Si", 0.1667, 0.5, 0.1065], ["Si", 0.3333, 0.8333, 0.1065], ["Si", 0.1667, 1.0, 0.1065], ["Si", 0.3333, 0.3333, 0.1065], ["Si", 0.5, 0.6667, 0.1065], ["Si", 0.5, 0.1667, 0.1065], ["Si", 0.6667, 0.5, 0.1065], ["Si", 0.8333, 0.8333, 0.1065], ["Si", 0.6667, 1.0, 0.1065], ["Si", 0.8333, 0.3333, 0.1065], ["Si", 0.0, 0.6667, 0.1065], ["Si", 0.0, 0.1667, 0.1065], ["C", 0.1667, 0.6667, 0.1199], ["C", 0.3333, 0.0, 0.1199], ["C", 0.1667, 0.1667, 0.1199], ["C", 0.3333, 0.5, 0.1199], ["C", 0.5, 0.8333, 0.1199], ["C", 0.5, 0.3333, 0.1199], ["C", 0.6667, 0.6667, 0.1199], ["C", 0.8333, 0.0, 0.1199], ["C", 0.6667, 0.1667, 0.1199], ["C", 0.8333, 0.5, 0.1199], ["C", 0.0, 0.8333, 0.1199], ["C", 0.0, 0.3333, 0.1199], ["Si", 0.1667, 0.6667, 0.1598], ["Si", 0.3333, 0.0, 0.1598], ["Si", 0.1667, 0.1667, 0.1598], ["Si", 0.3333, 0.5, 0.1598], ["Si", 0.5, 0.8333, 0.1598], ["Si", 0.5, 0.3333, 0.1598], ["Si", 0.6667, 0.6667, 0.1598], ["Si", 0.8333, 0.0, 0.1598], ["Si", 0.6667, 0.1667, 0.1598], ["Si", 0.8333, 0.5, 0.1598], ["Si", 0.0, 0.8333, 0.1598], ["Si", 0.0, 0.3333, 0.1598], ["C", 1.0, 0.5, 0.173], ["C", 0.1667, 0.8333, 0.173], ["C", 0.0, 0.0, 0.173], ["C", 0.1667, 0.3333, 0.173], ["C", 0.3333, 0.6667, 0.173], ["C", 0.3333, 0.1667, 0.173], ["C", 0.5, 0.5, 0.173], ["C", 0.6667, 0.8333, 0.173], ["C", 0.5, 1.0, 0.173], ["C", 0.6667, 0.3333, 0.173], ["C", 0.8333, 0.6667, 0.173], ["C", 0.8333, 0.1667, 0.173], ["Si", 1.0, 0.5, 0.2131], ["Si", 0.1667, 0.8333, 0.2131], ["Si", 0.0, 0.0, 0.2131], ["Si", 0.1667, 0.3333, 0.2131], ["Si", 0.3333, 0.6667, 0.2131], ["Si", 0.3333, 0.1667, 0.2131], ["Si", 0.5, 0.5, 0.2131], ["Si", 0.6667, 0.8333, 0.2131], ["Si", 0.5, 1.0, 0.2131], ["Si", 0.6667, 0.3333, 0.2131], ["Si", 0.8333, 0.6667, 0.2131], ["Si", 0.8333, 0.1667, 0.2131], ["C", 0.1667, 0.6667, 0.2264], ["C", 0.3333, 0.0, 0.2264], ["C", 0.1667, 0.1667, 0.2264], ["C", 0.3333, 0.5, 0.2264], ["C", 0.5, 0.8333, 0.2264], ["C", 0.5, 0.3333, 0.2264], ["C", 0.6667, 0.6667, 0.2264], ["C", 0.8333, 0.0, 0.2264], ["C", 0.6667, 0.1667, 0.2264], ["C", 0.8333, 0.5, 0.2264], ["C", 0.0, 0.8333, 0.2264], ["C", 0.0, 0.3333, 0.2264], ["H", 0.1667, 0.6667, 0.2491], ["H", 0.3333, 0.0, 0.2491], ["H", 0.1667, 0.1667, 0.2491], ["H", 0.3333, 0.5, 0.2491], ["H", 0.5, 0.8333, 0.2491], ["H", 0.5, 0.3333, 0.2491], ["H", 0.6667, 0.6667, 0.2491], ["H", 0.8333, 0.0, 0.2491], ["H", 0.6667, 0.1667, 0.2491], ["H", 0.8333, 0.5, 0.2491], ["H", 0.0, 0.8333, 0.2491], ["H", 0.0, 0.3333, 0.2491], ["O", 0.8232, 0.6643, 0.6133], ["Be", 0.0825, 0.7804, 0.8402], ["Sr", 0.3971, 0.0802, 0.9276], ["O", 0.671, 0.191, 0.6597], ["O", 0.8175, 0.1757, 0.9648], ["Sr", 0.8828, 0.1034, 0.7348], ["Be", 0.2387, 0.2659, 0.7625], ["Sr", 0.2856, 0.0016, 0.7464], ["O", 0.1857, 0.2019, 0.8364], ["O", 0.9664, 0.9603, 0.9644], ["Be", 0.3499, 0.3644, 0.9535], ["Be", 0.6964, 0.2127, 0.901], ["Sr", 0.2725, 0.9744, 0.6495], ["O", 0.648, 0.874, 0.7379], ["O", 0.9728, 0.3275, 0.7054], ["Be", 0.6266, 0.6266, 0.6849], ["Be", 0.6674, 0.1808, 0.6265], ["Sr", 0.399, 0.1185, 0.8502], ["Be", 0.8459, 0.3426, 0.952], ["Sr", 0.1616, 0.4812, 0.93], ["Be", 0.9128, 0.2641, 0.8956], ["O", 0.5298, 0.7185, 0.6882], ["O", 0.5875, 0.2723, 0.8956], ["O", 0.8552, 0.4941, 0.7066], ["O", 0.1367, 0.7242, 0.8664], ["O", 0.0275, 0.5182, 0.6152], ["O", 0.1595, 0.3118, 0.6161], ["O", 0.2539, 0.4904, 0.6997], ["O", 0.3743, 0.2563, 0.7498], ["O", 0.3635, 0.6699, 0.876], ["Be", 0.7468, 0.1719, 0.8424], ["Sr", 0.989, 0.8354, 0.7862], ["O", 0.3142, 0.1711, 0.6156], ["O", 0.8581, 0.2794, 0.8205], ["O", 0.5528, 0.6966, 0.7904], ["O", 0.9426, 0.6645, 0.8245], ["Sr", 0.6477, 0.2051, 0.7891], ["Sr", 0.0071, 0.0122, 0.8645], ["O", 0.5182, 0.3872, 0.8529], ["Be", 0.8111, 0.8156, 0.952], ["Be", 0.1608, 0.6773, 0.627], ["O", 0.3312, 0.4057, 0.7848], ["O", 0.5077, 0.032, 0.6154], ["O", 0.4885, 0.4958, 0.967], ["Be", 0.6616, 0.084, 0.9503], ["O", 0.5128, 1.0, 0.9659], ["Sr", 0.6735, 0.577, 0.8204], ["O", 0.5115, 0.5094, 0.6148], ["O", 0.4959, 0.4719, 0.6957], ["Sr", 0.8707, 0.5223, 0.6518], ["Be", 0.87, 0.7658, 0.73], ["Be", 0.43, 0.5602, 0.7739], ["O", 0.9881, 0.4823, 0.9648], ["Be", 0.6413, 0.7482, 0.7603], ["Sr", 0.0281, 0.7717, 0.922], ["Be", 0.6847, 0.8376, 0.7037], ["Sr", 0.1013, 0.1431, 0.9314], ["O", 0.1665, 0.0077, 0.9008], ["Be", 0.2078, 0.1081, 0.811], ["O", 0.0566, 0.2727, 0.8931], ["Be", 0.126, 0.3796, 0.717], ["O", 0.8647, 0.3412, 0.9181], ["O", 0.1895, 0.3416, 0.966], ["Be", 0.2593, 0.7249, 0.8846], ["Sr", 0.5701, 0.8912, 0.6461], ["O", 0.1866, 0.8349, 0.9645], ["Be", 0.4365, 0.2988, 0.7827], ["Sr", 0.5196, 0.3279, 0.6503], ["Sr", 0.3126, 0.4001, 0.8719], ["Sr", 0.916, 0.4856, 0.8573], ["Be", 0.7538, 0.7133, 0.8857], ["O", 0.1432, 0.9388, 0.8292], ["O", 0.5924, 0.0567, 0.8334], ["O", 0.1388, 0.1431, 0.6605], ["Sr", 0.5772, 0.0633, 0.7048], ["O", 0.7413, 0.2405, 0.7383], ["Sr", 0.2785, 0.2421, 0.7031], ["O", 0.0349, 0.8267, 0.7339], ["O", 0.7723, 0.9854, 0.6852], ["Sr", 0.935, 0.2143, 0.6573], ["O", 0.691, 0.3297, 0.9645], ["Be", 0.6696, 0.6408, 0.6247], ["O", 0.7364, 0.7905, 0.8598], ["O", 0.7909, 0.2121, 0.8735], ["Sr", 0.542, 0.7981, 0.922], ["O", 0.3518, 0.38, 0.9207], ["O", 0.3744, 0.0877, 0.6945], ["O", 0.4512, 0.6168, 0.7421], ["O", 0.6769, 0.8025, 0.6156], ["O", 0.1343, 0.2866, 0.7409], ["O", 0.117, 0.1077, 0.7819], ["O", 0.774, 0.7248, 0.758], ["O", 0.3341, 0.1977, 0.9642], ["Sr", 0.1299, 0.6645, 0.7094], ["Sr", 0.3172, 0.5129, 0.6481], ["Be", 0.4749, 0.7786, 0.7373], ["O", 0.266, 0.7624, 0.9179], ["Be", 0.2739, 0.7716, 0.9507], ["O", 0.8283, 0.6775, 0.9646], ["O", 0.605, 0.399, 0.7847], ["O", 0.3751, 0.8388, 0.7336], ["O", 0.7957, 0.1497, 0.6147], ["O", 0.3295, 0.6779, 0.9647], ["Be", 0.8518, 0.3576, 0.7169], ["Be", 0.4217, 0.568, 0.7083], ["Be", 0.6154, 0.405, 0.8772], ["O", 0.3712, 0.1507, 0.8003], ["Sr", 0.6444, 0.4589, 0.7358], ["O", 0.1542, 0.8106, 0.6127], ["O", 0.3213, 0.6852, 0.6161], ["O", 0.678, 0.8298, 0.9649], ["O", 0.7716, 0.7469, 0.704], ["Be", 0.1569, 0.1619, 0.6271], ["O", 0.631, 0.0651, 0.9186], ["O", 0.0176, 0.0177, 0.614], ["Sr", 0.5418, 0.8126, 0.8381], ["O", 0.1478, 0.6952, 0.6602], ["Sr", 0.8969, 0.8717, 0.6551], ["Sr", 0.0866, 0.2976, 0.8049], ["Sr", 0.6471, 0.4835, 0.9336], ["O", 0.6781, 0.3285, 0.6141], ["O", 0.6872, 0.6125, 0.6564], ["O", 0.7493, 0.5609, 0.8841], ["O", 0.7872, 0.7827, 0.9168]]}, "definitions": "The barrier for holes is the channel's valence edge less the insulator's, and that for electrons is the insulator's conduction edge less the channel's. By our own rule, the glass's valence edge passes over one filled level for every 20 anions, which in oxides usually puts it 0.2 to 0.7 eV under the highest, and with nitrogen can put it further. Its conduction edge passes over up to as many empty levels that are spread over fewer than ten atoms.", "run_times": ["r²SCAN and HSE06 on the channel's crystal (8 atoms): 8 s on 16 vCPUs (Intel Xeon).", "melt, quench and vibrations of the glass with PET-MAD, 6 runs (120 atoms): 1,583 to 2,752 s each on 4 vCPUs (AMD EPYC, Intel Xeon).", "r²SCAN relaxation of the glass in the DFT code, 6 runs (120 atoms): 134 to 917 s each on 16 vCPUs (Intel Xeon).", "levels of the glass in the DFT code, once with HSE06 and twice with dielectric-dependent PBE0, 6 runs (120 atoms): 312 to 503 s each on 16 vCPUs (Intel Xeon).", "melt and quench of the insulator on the channel with PET-MAD, 10 runs (292 atoms): 798 to 3,548 s each on 16 vCPUs (AMD EPYC, Intel Xeon).", "r²SCAN relaxation of the stack in the DFT code, 10 runs (388 atoms): 260 to 775 s each on 16 vCPUs (Intel Xeon)."]}